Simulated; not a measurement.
{"formula": "NpIBr3", "space_group": "Pmma", "property": "effective masses", "method": {"name": "r²SCAN+rVV10 without spin–orbit coupling or phonons, as the bare bands' conductivity masses, averaged over each edge's carriers at 300 K", "program": "The DFT code and BoltzTraP2 26.3.1", "known_error": "We have no test on magnets or on bands as narrow as its electrons', whose masses depend strongly on the functional, and whose real carriers often hop as small polarons."}, "notes": ["A carrier's mass is the harmonic mean over directions.", "The distance to the next band is the least at one k-point, among the states within 0.1 eV of the edge.", "The masses are averaged over magnetic domains.", "The moments are held in their order, which a real crystal may have lost at 300 K. Another order, even of nearly the same energy, can halve or double a heavy mass.", "Values are capped at 50 mₑ. A heavier mass is only rough, and the interpolation's noise can make it far too light.", "In reality an actinide's 5f bands are much changed by spin–orbit coupling and by correlation, which are left out, so the figures for any edge that is made of them are only a rough guide.", "The remaining notes are on the crystal's structure and ground state.", "A partly filled 5f shell has several states in r²SCAN, and a calculation can end in one that is up to 0.1 eV per atom above the lowest, with another gap and another ranking of the magnetic orders.", "The ground state's moments on neptunium are the spins alone, without the orbital moments that spin–orbit coupling brings. The real moments on neptunium, and their order, may be quite different, or they may vanish.", "r²SCAN puts the filled 5f levels of neptunium too high and the empty ones too low, so the real gap may be much wider than r²SCAN's, as it was by 1.5 to 2 eV in our tests of three dioxides.", "The ground state leaves out spin–orbit coupling, which may narrow its gap.", "r²SCAN+rVV10 can choose the wrong magnetic order, or give one to a crystal that really has none."], "caution": "Some of these results are doubtful; see the notes after them.", "structure": {"cell": {"a": 9.138, "b": 4.273, "c": 9.435}, "sites": [["Np", "2e", 0.25, 0, 0.2315], ["I", "2e", 0.25, 0, 0.538], ["Br", "2e", 0.25, 0, 0.9501], ["Br", "4j", 0.0438, 0.5, 0.2315]], "relaxed_in": "r²SCAN+rVV10", "starting_structure": "a calculated one from the Alexandria database"}, "values": {"electron_mass_mₑ": 15, "electron_masses_by_direction_mₑ": {"along b": 5.7, "along c": "over 50", "along a": "over 50"}, "electron_density_of_states_mass_mₑ": 10, "effective_density_of_conduction_states_at_300_K_per_cm3": 8.5e+20, "distance_to_the_next_conduction_band_of_its_spin_eV": 0.0, "hole_mass_mₑ": 1.9, "hole_masses_by_direction_mₑ": {"along b": 0.65, "along a": "over 50", "along c": "over 50"}, "hole_density_of_states_mass_mₑ": 3.9, "effective_density_of_valence_states_at_300_K_per_cm3": 1.9e+20, "distance_to_the_next_valence_band_of_its_spin_eV": 0.06}, "ground_state": {"method": "r²SCAN+rVV10", "program": "dft", "energy_above_hull_meV_per_atom": 100, "magnetic_order": "antiferromagnetic", "kind_of_order_is_decided_in_this_method": false}, "notes_on_the_results": {"notes": ["Electrons: 5.70 mₑ along b, 64 along c and 72 along a, with a harmonic mean of 14.7. Their density-of-states mass, with all bands and valleys, is 10.5 mₑ. At the edge's own wavevector, the next band of its spin lies 0.05 eV higher. Among the states within 0.1 eV of the edge, that vertical distance falls to zero.", "Holes: 0.65 mₑ along b, 310 along a and 360 along c, with a harmonic mean of 1.93. Their density-of-states mass, with all bands and valleys, is 3.92 mₑ. At the edge's own wavevector, the next band of its spin lies 0.08 eV lower. Among the states within 0.1 eV of the edge, that vertical distance falls to about 0.06 eV.", "The gap of these bands, 0.84 eV, is well under HSE06's, 1.70, so their edges may be other states than the real ones, or have other shapes.", "The magnetic cell is twice as large as the crystal's primitive cell. That folds the bands, so the next band can be the same one, brought from another wavevector.", "The remaining notes are on the crystal's structure and ground state.", "Its orders lie further apart than couplings of spins could put them, mostly by their fillings of the 5f orbitals, so the order is in doubt."]}, "run_times": {"this_property": ["r²SCAN+rVV10 single point with band energies, 5 runs (20 atoms, 60 k-points, spin-polarised): from 8.8 min (bands at 30 k-points) to 19 min (bands at 226 k-points) on 16 vCPUs (Intel Xeon), summing to 62 min.", "BoltzTraP2, band interpolation and Boltzmann transport (20 atoms, 24 bands, 406 irreducible k-points): 7 s on 4 vCPUs (AMD EPYC).", "Together these used 17 vCPU-hours."]}}